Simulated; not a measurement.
{"formula": "CsPrMo2O8", "space_group": "Pccm", "property": "orbital make-up of the electronic states", "method": {"name": "r²SCAN, with Löwdin's projections of the states", "program": "our DFT code", "known_error": "In our tests on 61 crystals, our DFT code and VASP agreed within 0.05 eV on a centre and 1 point on a share nine times in ten, but another choice of orbitals often changes a share by 10 to 60% of itself, and typically moves a centre by 0.1 eV, or by 0.3 for an early metal's d and 0.7 for a metal's p."}, "notes": ["Our DFT code projects the states on free atoms' orbitals, made orthogonal by Löwdin's method, and our own script averages over energy, so counts and shares are approximate.", "A shell's centre is the mean energy of the middle 80% of its filled states, over all its element's atoms, and its marks are the means around their 10% and 90% points. Its count includes its share of the bonds, so a formally empty shell has one too.", "What a shell has below the lowest energy that is counted, as in the 2s bands of N, O and F, is left out, so its count can be short.", "Energies are from the valence-band top, and states are counted down to −12 eV, or −17 for Cs 5p. A shell may have gaps between its marks, so its centre is a mean and needn't be a level. Weight in a distant band can pull a mark far out, and the centre too.", "The shares of the highest filled and the lowest empty state are means over any states that are degenerate with them. Those within 0.3 eV can differ, since a flatter band nearby can outweigh that state.", "The rest of the states lies in shells that aren't named, such as most elements' outer s, or in no orbital, as between the atoms. Most metals' empty p shells aren't projected on, so their neighbours' counts and shares take in part of that weight.", "The empty d shell of Cs isn't projected on, so the other atoms' shares take in part of that weight.", "The d shell of Pr is wide enough to take in part of the neighbours' states, so its weight in the filled states can be too high.", "These states are calculated without spin–orbit coupling, which would split Cs 5p.", "The remaining notes are on the crystal's structure and ground state.", "Pr is calculated as trivalent, with its 4f electrons held in the core, so their moment and levels are left out. Its PAW file is pslibrary's, regenerated with an added f projector that was set by agreement with VASP.", "Pr's filled 4f level can really lie above the anions' bands, and narrow the gap greatly.", "The gap in r²SCAN is usually too narrow, unless a real 4f level lies inside it."], "structure": {"cell": {"a": 5.139, "b": 9.659, "c": 8.322}, "sites": [["Cs", "2e", 0, 0, 0.25], ["Pr", "2g", 0, 0.5, 0.25], ["Mo", "4q", 0.4814, 0.2991, 0], ["O", "4q", 0.2581, 0.5711, 0], ["O", "4q", 0.376, 0.862, 0], ["O", "8r", 0.27, 0.3075, 0.1687]], "relaxed_in": "r²SCAN", "starting_structure": "a measured one from the Crystallography Open Database"}, "values": {"filled_shells": {"Cs 5p": {"electrons_per_atom": 6.0, "centre_eV": -5.82, "lower_mark_eV": -6.1, "upper_mark_eV": -5.1}, "Pr 5d": {"electrons_per_atom": 1.1, "centre_eV": -2.75, "lower_mark_eV": -4.2, "upper_mark_eV": -0.8}, "Mo 4d": {"electrons_per_atom": 3.4, "centre_eV": -3.57, "lower_mark_eV": -4.2, "upper_mark_eV": -2.7}, "O 2p": {"electrons_per_atom": 4.8, "centre_eV": -1.87, "lower_mark_eV": -3.9, "upper_mark_eV": -0.4}}, "shares_within_0.3_eV_of_the_valence_band_top_percent": {"O 2p": 96, "Pr 5d": 1, "Mo 4d": 1, "the rest": 2}, "shares_within_0.3_eV_of_the_conduction_band_bottom_percent": {"Mo 4d": 56, "O 2p": 29, "Pr 5d": 9, "the rest": 6}, "shares_of_the_highest_filled_state_percent": {"O 2p": 98, "the rest": 1}, "shares_of_the_lowest_empty_state_percent": {"Mo 4d": 54, "O 2p": 25, "Pr 5d": 16, "the rest": 5}}, "ground_state": {"method": "r²SCAN", "program": "our DFT code", "energy_above_hull_meV_per_atom": 0, "magnetic_order_without_4f_moments": "none"}, "notes_on_the_results": {"notes": ["The highest energy at which Cs 5p holds most of the states is −5.50 eV, and the next band begins 0.90 eV above that."]}, "run_times": {"this_property": ["Our DFT code, r²SCAN single point with density of states (24 atoms, 45 k-points, 462-point k-mesh for the density of states): 24 s on 16 vCPUs (AMD EPYC)."]}}